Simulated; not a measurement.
{"formula": "Cs2AgHgCl6", "space_group": "I4/mmm", "property": "refractive index and optical absorption", "method": {"name": "r²SCAN+rVV10 by independent particles, moved to HSE06's gap, without excitons, local fields, phonons or spin–orbit coupling", "program": "dft", "known_error": "We have no test on magnets, and in our tests on 54 other crystals with direct gaps over 1.2 eV, it missed the refractive index measured below the gap by 3% on average."}, "notes": ["The onsets share the error of HSE06's gap. We have no test on such magnets, and in our tests on 44 magnetic insulators of 3d metals HSE06 missed the measured gap by 0.7 eV on average.", "The remaining notes are on the crystal's structure and ground state.", "r²SCAN+rVV10 can choose the wrong magnetic order, or give one to a crystal that really has none."], "caution": "Some of these results are doubtful; see the notes after them.", "structure": {"cell": {"a": 7.427, "c": 10.515}, "sites": [["Cs", "4d", 0, 0.5, 0.25], ["Ag", "2a", 0, 0, 0], ["Hg", "2b", 0, 0, 0.5], ["Cl", "4e", 0, 0, 0.2709], ["Cl", "8h", 0.2344, 0.2344, 0]], "relaxed_in": "r²SCAN+rVV10", "starting_structure": "a calculated one, made by putting other elements into a structure from the Materials Project or the Crystallography Open Database and relaxing it with the learned potential PET-OMat"}, "values": {"refractive_index_at_long_wavelengths": 2.85, "electronic_permittivity": 8.1, "refractive_index_at_589_nm": 2.25, "refractive_index_at_589_nm_by_polarisation": {"across c": 2.17, "along c": 2.4}, "birefringence_at_long_wavelengths": 0.75, "birefringence_at_589_nm": 0.352, "abbe_number": null, "onset_of_direct_absorption_at_1_per_μm_eV": 1.0, "onset_above_band_gap_eV": 0.13, "onset_of_direct_absorption_at_10_per_μm_eV": 1.02, "direct_absorption_at_589_nm_per_μm": 24, "efficiency_of_an_ideal_solar_cell_0.5_μm_thick_by_direct_absorption_percent": 26.0}, "ground_state": {"method": "r²SCAN+rVV10", "program": "dft", "energy_above_hull_meV_per_atom": 9, "magnetic_order": "antiferromagnetic"}, "notes_on_the_results": {"notes": ["Every transition is moved up by 0.67 eV, which makes the least direct gap 1.00 eV, as in HSE06. The band gap in HSE06 is 0.87 eV, and without phonons nothing is absorbed between the two.", "The transition across r²SCAN+rVV10's least direct gap is weak: its Kane energy 2|p|²/m is 0.33 eV, as a mean over polarisations (0.30 across c and 0.39 along c). No transition at that point up to 3.0 eV higher has a mean Kane energy of 1 eV. But absorption is strong just above that gap, so the transition across the least direct gap doesn't describe the edge.", "Up to 8 eV, the mean ε₂, smoothed by 0.1 eV, has 7 peaks, of which the lowest in energy and the most prominent are 20 at 1.1 eV, 4.5 at 2.2 eV, 1.6 at 3.9 eV and 1.8 at 4.9 eV.", "Light of 589 nm lies above the direct gap, so the index there is the real part of a complex one, which we haven't tested and which can change fast with the wavelength. The mean index doesn't rise from 656 nm to 486, where it is 1.91 and 1.21, so it has no Abbe number.", "Sunlight (AM1.5G) offers 52.1 mA/cm² above the band gap of 0.87 eV, of which a film 500 nm thick on a mirror, with no reflection at its front, absorbs 48.4 by direct transitions. With only the radiative loss of a perfect absorber with that gap, a film's efficiency would be 26.0%. That is as uncertain as the absorption near the edge.", "The shift exceeds the gap that it corrects, so the strength of the absorption near the edge is uncertain. Where that absorption is strong, the index is uncertain too, even at long wavelengths. In a magnet one shift for all transitions is crude, and those within an ion's own shell, which colour many such crystals, are missing. If p, d or f levels of Hg form a band edge, spin–orbit coupling mixes them, which can brighten a weak or forbidden transition, though not one that parity forbids.", "The order of its spins splits polarisations that the given structure makes alike, so the spread of the onsets is unsure, and the birefringence may owe something to that order.", "The remaining notes are on the crystal's structure and ground state.", "In r²SCAN+rVV10, a gap as narrow as this crystal's is often half the real one, or less."]}, "run_times": {"this_property": ["HSE06 single point with band energies, 3 runs (20 atoms, 15 k-points, spin-polarised): from 1.9 min (bands at 9 k-points) to 4.2 min (bands at 15 k-points) on 16 vCPUs (Intel Xeon), summing to 8.2 min.", "PBEsol+U single point (20 atoms, 4 k-points, spin-polarised): 15 s on 4 vCPUs (Intel Xeon).", "HSE06 single point (20 atoms, 15 k-points, spin-polarised): 39 s on 16 vCPUs (Intel Xeon).", "r²SCAN+rVV10 single point with independent-particle optics (20 atoms, 256 k-points, 201 bands, k·p interpolation between the k-points, spin-polarised): 4.5 min on 16 vCPUs (Intel Xeon).", "r²SCAN+rVV10 single point with independent-particle optics (20 atoms, 256 k-points, 1 k-point for the optics, 26 empty bands, spin-polarised): 2.0 min on 16 vCPUs (Intel Xeon).", "Together these used 4.1 vCPU-hours."]}}